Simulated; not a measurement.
{"formula": "CeBr2F", "space_group": "R3m", "property": "orbital make-up of the electronic states", "method": {"name": "r²SCAN+rVV10, with Löwdin's projections of the states", "program": "our DFT code", "known_error": "In our tests on 61 crystals, our DFT code and VASP agreed within 0.05 eV on a centre and 1 point on a share nine times in ten, but another choice of orbitals often changes a share by 10 to 60% of itself, and typically moves a centre by 0.1 eV, or by 0.3 for an early metal's d and 0.7 for a metal's p."}, "notes": ["Our DFT code projects the states on free atoms' orbitals, made orthogonal by Löwdin's method, and our own script averages over energy, so counts and shares are approximate.", "A shell's centre is the mean energy of the middle 80% of its filled states, over all its element's atoms, and its marks are the means around their 10% and 90% points. Its count includes its share of the bonds, so a formally empty shell has one too.", "What a shell has below the lowest energy that is counted, as in the 2s bands of N, O and F, is left out, so its count can be short.", "Energies are from the valence-band top, and states are counted down to −12 eV. A shell may have gaps between its marks, so its centre is a mean and needn't be a level. Weight in a distant band can pull a mark far out, and the centre too.", "The shares of the highest filled and the lowest empty state are means over any states that are degenerate with them. Those within 0.3 eV can differ, since a flatter band nearby can outweigh that state.", "Most metals' empty p shells aren't projected on, so their neighbours' counts and shares take in part of that weight.", "The d shell of Ce is wide enough to take in part of the neighbours' states, so its weight in the filled states can be too high.", "These states are calculated without spin–orbit coupling, which would split Br 4p and Ce 4f.", "The remaining notes are on the crystal's structure and ground state.", "r²SCAN leaves the 4f electron of trivalent Ce at the Fermi level, which can make an insulator a metal. A partly filled 4f shell has several states in r²SCAN, and a calculation can end in one that is up to 0.1 eV per atom above the lowest.", "r²SCAN+rVV10 can choose the wrong magnetic order, or give one to a crystal that really has none."], "caution": "The crystal's structure or ground state is in some doubt; see the notes after the results.", "values": {"filled_shells": {"Ce 5d": {"electrons_per_atom": 1.2, "centre_eV": -4.41, "lower_mark_eV": -6.9, "upper_mark_eV": -2.7}, "Ce 4f": {"electrons_per_atom": 1.2, "centre_eV": -0.29, "lower_mark_eV": -3.4, "upper_mark_eV": 0.0}, "Br 4p": {"electrons_per_atom": 5.3, "centre_eV": -3.0, "lower_mark_eV": -3.8, "upper_mark_eV": -2.4}, "F 2p": {"electrons_per_atom": 5.4, "centre_eV": -6.41, "lower_mark_eV": -6.9, "upper_mark_eV": -5.0}}, "shares_within_0.3_eV_of_the_valence_band_top_percent": {"Ce 4f": 98, "Br 4p": 1}, "shares_within_0.3_eV_of_the_conduction_band_bottom_percent": {"Ce 4f": 98, "Br 4p": 1, "Ce 5d": 1}, "shares_of_the_highest_filled_state_percent": {"Ce 4f": 97, "Br 4p": 2, "F 2p": 1}, "shares_of_the_lowest_empty_state_percent": {"Ce 4f": 99}, "other_spins_edge_below_the_valence_band_top_eV": 1.85, "other_spins_edge_above_the_conduction_band_bottom_eV": 0.87, "top_and_bottom_have_opposite_spins": false}, "structure": {"cell": {"a": 4.159, "c": 20.989}, "sites": [["Ce", "3a", 0, 0, 0], ["Br", "3a", 0, 0, 0.2401], ["Br", "3a", 0, 0, 0.4265], ["F", "3a", 0, 0, 0.6666]], "relaxed_in": "r²SCAN+rVV10", "starting_structure": "a calculated one from the Alexandria database"}, "ground_state": {"method": "r²SCAN+rVV10", "program": "our DFT code", "energy_above_hull_meV_per_atom": 0, "magnetic_order": "ferromagnetic", "kind_of_order_is_decided_in_this_method": false}, "notes_on_the_results": {"notes": ["The remaining notes are on the crystal's structure and ground state.", "The crystal's relaxation began in space group Cm with 4 atoms in the primitive cell, and ended within 0.03 Å of the higher symmetry of space group R3m.", "The magnetic order is undecided, since the lowest states are too close to rank with confidence.", "The gap depends on the order: in r²SCAN+rVV10 and on the same k-points, another state, with opposed spins and no net moment, has a gap that is 0.07 eV wider.", "Beside the open 4f shell of trivalent Ce, the gap in r²SCAN+rVV10 usually opens at the 4f levels, and one of this size was typically a third of HSE06's in our tests."]}, "run_times": {"this_property": ["Our DFT code, r²SCAN+rVV10 single point with density of states (16 atoms, 100 k-points, 448-point k-mesh for the density of states, spin-polarised): 20 min on 16 vCPUs (Intel Xeon)."]}}